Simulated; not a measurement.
{"formula": "InP4N7", "space_group": "Pmn2_1", "property": "surface energy and band edges", "of": {"face": "(0 0 1)", "terminations": ["2 P, with 2 P at 0.12 Å and 2 N at 0.34 Å beneath it as cut", "In, with 4 N at 1.44 Å beneath it as cut"]}, "method": {"name": "r²SCAN on a slab", "program": "dft"}, "notes": ["The cut breaks 6.6 P–N (1.60 to 1.72 Å) and 3.3 In–N (2.81 Å) bonds per nm², for the two new faces together.", "The slab's two sides differ, so its energy and stress are their means, and any pair of numbers is in the order of the terminations.", "The slab is bare and stoichiometric. A learned potential (PET-OMat) chose its cut and starting positions, from which r²SCAN relaxed it, with its middle held.", "The remaining notes are on the crystal's structure and ground state.", "The gap in r²SCAN is typically 20 to 30% too narrow, by our tests."], "caution": "Some of these results are doubtful; see the notes after them.", "structure": {"cell": {"a": 12.233, "b": 4.982, "c": 4.672}, "sites": [["In", "2a", 0, 0.1729, 0], ["P", "4b", 0.119, 0.673, 0.4816], ["P", "4b", 0.2477, 0.8212, 0.9547], ["N", "2a", 0, 0.7485, 0.3692], ["N", "4b", 0.1345, 0.7532, 0.8101], ["N", "4b", 0.1511, 0.3699, 0.4084], ["N", "4b", 0.2133, 0.8794, 0.3066]], "relaxed_in": "r²SCAN", "starting_structure": "a calculated one from the Alexandria database", "slab": {"atoms": 120, "thickness_A": 23.4, "surface_cell": {"a": 4.98, "b": 12.23, "gamma": 90.0}}}, "values": {"mean_surface_energy_J_per_m2": null, "ionisation_energy_eV": null, "electron_affinity_eV": null}, "ground_state": {"method": "r²SCAN", "program": "dft", "energy_above_hull_meV_per_atom": 61, "magnetic_order": "none"}, "notes_on_the_results": {"notes": ["More than 3.5 Å below the face, neighbouring atoms move 0.6 Å against each other as the slab relaxes, so it may no longer be a piece of this crystal. So its figures are unreliable, and none is given as a value."], "on_the_method": {"known_error": "None applies, since it gives no value."}}, "run_times": {"this_property": ["The learned potential PET-OMat, first guess at the structure, which DFT may not use (24 atoms): 10 s on 4 vCPUs (AMD EPYC).", "The learned potential PET-OMat, screening and relaxations of candidate slabs, 3 runs (at most 128 atoms): from 2.9 min (1 face) to 14 min (13 faces) on 16 vCPUs (AMD EPYC), summing to 21 min.", "r²SCAN relaxation in a fixed cell, 10 runs (cell with vacuum): from 15 s (24 atoms, 16 k-points, 5 steps) to 3.3 min (120 atoms, 24 k-points, 9 steps) on 16 vCPUs (AMD EPYC), summing to 11 min.", "r²SCAN single point, 15 runs: from 11 s (24 atoms, 25 k-points, cell with vacuum) to 2.9 min (120 atoms, 55 k-points, cell with vacuum) on 16 vCPUs, summing to 18 min.", "r²SCAN single point, 4 runs: from 13 s (24 atoms, 50 k-points) to 23 s (72 atoms, 3 k-points, cell with vacuum) on 4 vCPUs (AMD EPYC), summing to 65 s.", "r²SCAN single point with band energies, 2 runs (120 atoms, bands at 18 k-points, cell with vacuum): 1.7 min (10 k-points) and 4.0 min (55 k-points) on 16 vCPUs (AMD EPYC).", "r²SCAN single point with band energies, 2 runs (24 atoms, bands at 1 k-point): 13 s (18 k-points) and 15 s (36 k-points) on 4 vCPUs (AMD EPYC).", "HSE06 single point with band energies (24 atoms, 18 k-points, bands at 7 k-points): 18 s on 16 vCPUs (AMD EPYC).", "HSE06 single point, 2 runs (cell with vacuum): 44 s (24 atoms, 25 k-points) and 51 s (72 atoms, 3 k-points) on 16 vCPUs (AMD EPYC).", "Together these used 15 vCPU-hours.", "These runs were for 4 cuts of its faces together."]}}